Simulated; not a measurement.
{"material": "amorphous Hf₆₃Al₂₃Zr₁₄ oxide", "family": "amorphous high-κ oxides", "design": {"base": "Hf", "second": "Al", "second_percent": 23, "third": "Zr", "third_percent": 14, "fourth": null, "fourth_percent": 0, "nitrogen": 0}, "nominal_atomic_percent": {"Al": 7.97, "Hf": 21.84, "O": 65.34, "Zr": 4.85}, "method": "One cell of this glass, which learned potentials quenched from the melt and DFT then relaxed. One cell's values scatter about the glass's. Springs kept the hot anions from pairing. So fast a quench leaves more disorder than a real glass has, and the composition may really crystallise or unmix. VASP then calculated the cells in r²SCAN+rVV10 at one k-point, without spin. A cell counts as relaxed if no force is over 0.15 eV/Å. A learned potential proposes how the ions follow a strain or a field, and directions in which it slides are pinned. That can leave one cell's modulus a fifth too high. The moduli are Voigt's averages, an upper bound. Neighbours are counted within 1.32 times the cation's usual distance to its three nearest anions, and their means are over the cations. The mean bond length averages each kind of bond's median. The formation energy is from the elements' crystals and molecules, whose runs had their own cutoff and k-meshes, with no correction. The electrons' responses are plain r²SCAN's. The spectrum is of independent electrons on a finer mesh, with the empty bands raised by HSE06's shift. Tauc's line is fitted where α is 30,000 to 200,000 per cm, and no gap is given where it ends well below the cells' lowest transitions. The index is at 633 nm, from ε∞ in a finite field, with that spectrum's dispersion.", "check_against_measurements": {"summary": "Against measurements on dense films and bulk glasses of oxides and oxynitrides, this method's mean error, and its root-mean-square error in a change, were: density 1% low and 5% (45 cases); Young's modulus 18% low and 21% (29 cases); index 1% high and 3% (34 cases); dielectric constant κ 3% low and 37% (76 cases); Tauc gap 13% low and 23% (31 cases, and 1 with no value). Over amorphous materials of all sorts, they were 1% high and 2% for 50 bond lengths, and 1% high and 13% for 53 coordination numbers. No formation energy or thermal conductivity was compared.", "properties": {"density": {"bar": "met", "least_change_taken_as_resolved": "12%"}, "Young's modulus": {"bar": "missed, with an error in a change of 21% (23% among films), against a bar of 11% and 64% for predicting no change", "least_change_taken_as_resolved": "26%"}, "refractive index": {"bar": "missed, with an error in a change of 4.1% among films, against a bar of 3.5% and 19% for predicting no change", "least_change_taken_as_resolved": "7%"}, "dielectric constant κ": {"bar": "missed, with an error in a change of 37% (45% among films), against a bar of 15% and 90% for predicting no change", "least_change_taken_as_resolved": "57%"}, "Tauc gap": {"bar": "missed, with an error in a change of 23%, against a bar of 9% and 39% for predicting no change", "least_change_taken_as_resolved": "26%"}, "mean bond length": {"bar": "missed, with an error in a change of 2.7% among films, against a bar of 2% and 22% for predicting no change", "least_change_taken_as_resolved": "4%"}, "mean coordination number": {"bar": "missed, with an error in a change of 13% (15% among films), against a bar of 10% and 69% for predicting no change", "least_change_taken_as_resolved": "17%"}}}, "atoms_in_the_cell": {"Al": 8, "Hf": 22, "O": 66, "Zr": 5}, "density_g_per_cm3": 7.504, "youngs_modulus_gpa": 146.806, "mean_coordination": 5.857, "mean_bond_length_angstrom": 2.053, "formation_energy_ev_per_atom": -3.593, "static_dielectric_constant": 16.139, "refractive_index": 2.008, "tauc_gap_ev": 5.523, "bulk_modulus_gpa": 111.268, "shear_modulus_gpa": 57.342, "electronic_dielectric_constant": 3.923, "hse06_gap_between_levels_at_gamma_ev": 5.496, "failures": [], "structure_from_the_learned_potential": {"cubic_cell_side_angstrom": 10.787, "positions_angstrom": {"Al": [[0.416, 4.795, 8.29], [6.76, 4.315, 4.338], [4.036, 2.535, 7.926], [4.878, 10.6, 2.529], [3.711, 6.394, 1.283], [10.113, 7.44, 7.471], [2.471, 4.754, 4.12], [9.519, 3.332, 10.586]], "Hf": [[4.34, 1.479, 10.657], [10.658, 7.475, 3.957], [10.076, 9.658, 1.157], [10.316, 4.462, 5.116], [1.342, 2.095, 6.368], [4.066, 2.494, 4.447], [7.302, 1.696, 8.496], [4.555, 8.398, 9.074], [9.105, 5.152, 2.274], [6.331, 7.034, 2.117], [7.624, 7.347, 5.547], [9.848, 10.308, 8.364], [6.849, 10.04, 0.208], [7.787, 9.848, 3.463], [2.285, 9.647, 7.053], [5.615, 10.04, 5.887], [3.651, 7.646, 4.772], [2.015, 10.434, 3.651], [3.033, 5.711, 7.431], [1.08, 1.63, 9.856], [2.624, 9.478, 0.286], [9.723, 1.862, 2.446]], "O": [[8.375, 3.71, 4.716], [3.366, 5.692, 5.377], [7.376, 3.369, 7.258], [10.265, 2.598, 5.898], [3.588, 1.006, 3.268], [6.9, 5.06, 2.761], [1.403, 0.212, 5.486], [4.466, 4.176, 7.561], [7.906, 0.081, 9.521], [10.723, 10.632, 10.16], [5.908, 10.683, 3.958], [3.587, 7.696, 0.056], [0.997, 5.699, 4.282], [0.417, 8.955, 7.489], [6.027, 2.763, 4.662], [2.648, 7.686, 6.692], [6.233, 9.133, 1.975], [0.928, 8.468, 0.664], [3.577, 9.718, 5.154], [1.667, 4.005, 7.187], [1.008, 0.773, 7.989], [4.735, 10.153, 10.346], [6.409, 8.309, 9.879], [7.537, 7.737, 3.55], [1.969, 3.125, 4.694], [5.309, 1.727, 8.874], [6.503, 5.553, 5.53], [5.501, 7.978, 5.487], [7.905, 2.954, 9.944], [4.502, 9.703, 7.543], [9.666, 7.806, 5.734], [7.869, 6.257, 0.897], [10.414, 6.731, 2.055], [3.515, 1.819, 6.415], [7.577, 9.446, 5.5], [8.687, 0.927, 4.027], [5.023, 3.229, 0.415], [10.53, 2.104, 0.586], [8.95, 1.018, 7.376], [8.906, 8.594, 8.323], [9.18, 5.932, 4.225], [2.89, 2.389, 9.262], [10.386, 3.64, 3.125], [8.379, 3.31, 1.522], [10.107, 6.56, 9.205], [6.509, 0.914, 6.628], [3.391, 9.636, 2.183], [6.97, 5.305, 9.515], [1.696, 8.413, 3.987], [5.285, 5.844, 0.804], [3.879, 4.081, 3.333], [4.714, 6.599, 8.156], [4.34, 7.04, 2.881], [2.586, 9.298, 9.06], [10.135, 4.862, 0.445], [2.457, 0.765, 0.348], [10.403, 5.609, 6.902], [5.694, 0.784, 1.277], [10.694, 3.318, 9.162], [8.614, 8.685, 0.289], [0.461, 0.361, 2.51], [8.449, 0.127, 1.615], [7.64, 6.709, 7.516], [2.173, 5.647, 1.303], [9.731, 9.105, 3.121], [1.735, 5.778, 9.057]], "Zr": [[6.632, 4.269, 0.503], [0.702, 6.361, 0.233], [6.357, 5.093, 7.578], [8.087, 1.946, 5.665], [8.105, 7.107, 9.642]]}}, "structure_relaxed_by_dft": {"cubic_cell_side_angstrom": 10.776, "positions_angstrom": {"Al": [[0.39, 4.823, 8.304], [6.751, 4.306, 4.332], [4.045, 2.517, 7.909], [4.877, 10.593, 2.523], [3.712, 6.382, 1.278], [10.105, 7.434, 7.452], [2.465, 4.752, 4.085], [9.513, 3.328, 10.586]], "Hf": [[4.33, 1.474, 10.642], [10.644, 7.475, 3.959], [10.064, 9.644, 1.163], [10.309, 4.456, 5.103], [1.334, 2.095, 6.378], [4.054, 2.495, 4.441], [7.305, 1.699, 8.485], [4.545, 8.375, 9.068], [9.101, 5.153, 2.271], [6.326, 7.026, 2.115], [7.603, 7.346, 5.546], [9.85, 10.3, 8.354], [6.847, 10.034, 0.207], [7.785, 9.836, 3.465], [2.295, 9.647, 7.052], [5.603, 10.043, 5.879], [3.641, 7.641, 4.769], [2.016, 10.422, 3.646], [3.017, 5.694, 7.413], [1.072, 1.63, 9.859], [2.62, 9.477, 0.289], [9.702, 1.857, 2.448]], "O": [[8.368, 3.708, 4.703], [3.351, 5.683, 5.353], [7.37, 3.369, 7.248], [10.25, 2.593, 5.893], [3.585, 1.002, 3.263], [6.899, 5.053, 2.757], [1.403, 0.225, 5.476], [4.454, 4.16, 7.529], [7.917, 0.087, 9.518], [10.709, 10.621, 10.158], [5.9, 10.67, 3.952], [3.579, 7.69, 0.056], [0.994, 5.696, 4.257], [0.425, 8.941, 7.481], [6.016, 2.761, 4.666], [2.65, 7.677, 6.685], [6.231, 9.121, 1.969], [0.924, 8.464, 0.668], [3.57, 9.713, 5.151], [1.646, 4.008, 7.189], [0.991, 0.766, 7.987], [4.72, 10.142, 10.342], [6.405, 8.314, 9.839], [7.538, 7.727, 3.547], [1.969, 3.135, 4.703], [5.317, 1.732, 8.871], [6.493, 5.55, 5.516], [5.492, 7.974, 5.488], [7.903, 2.965, 9.929], [4.494, 9.683, 7.538], [9.645, 7.821, 5.727], [7.859, 6.243, 0.89], [10.391, 6.743, 2.05], [3.509, 1.79, 6.407], [7.563, 9.443, 5.502], [8.679, 0.919, 4.025], [5.01, 3.221, 0.432], [10.52, 2.095, 0.594], [8.946, 1.02, 7.369], [8.923, 8.574, 8.341], [9.185, 5.931, 4.22], [2.883, 2.363, 9.228], [10.381, 3.632, 3.126], [8.38, 3.299, 1.515], [10.097, 6.496, 9.185], [6.503, 0.915, 6.63], [3.4, 9.615, 2.186], [6.948, 5.302, 9.497], [1.699, 8.405, 3.979], [5.283, 5.845, 0.789], [3.876, 4.074, 3.307], [4.702, 6.584, 8.14], [4.341, 7.028, 2.878], [2.577, 9.304, 9.055], [10.148, 4.843, 0.467], [2.449, 0.768, 0.357], [10.412, 5.627, 6.876], [5.697, 0.78, 1.269], [10.68, 3.317, 9.155], [8.593, 8.669, 0.303], [0.452, 0.347, 2.503], [8.435, 0.123, 1.614], [7.635, 6.709, 7.507], [2.171, 5.639, 1.323], [9.718, 9.099, 3.127], [1.749, 5.779, 9.063]], "Zr": [[6.625, 4.258, 0.498], [0.709, 6.36, 0.241], [6.339, 5.092, 7.566], [8.086, 1.947, 5.66], [8.089, 7.097, 9.637]]}}, "run_times": ["melt and quench on the learned potential PET-MAD-S 1.6 (with VASP's single points, to correct its pressure), 6 runs (101 atoms): 6,302 to 6,696 s each on 4 vCPUs (AMD EPYC).", "r²SCAN+rVV10 relaxation in VASP, 6 runs (101 atoms): 355 to 884 s each on 16 vCPUs (AMD EPYC, Intel Xeon).", "r²SCAN response to a field in VASP, 4 runs (101 atoms): 807 to 2,130 s each on 16 vCPUs (AMD EPYC, Intel Xeon).", "r²SCAN+rVV10 force constants in VASP, 4 runs (101 atoms): 501 to 893 s each on 16 vCPUs (AMD EPYC, Intel Xeon).", "r²SCAN+rVV10 elastic constants in VASP, 6 runs (101 atoms): 1,163 to 1,566 s each on 16 vCPUs (AMD EPYC).", "HSE06 levels in VASP, 4 runs (101 atoms): 251 to 369 s each on 16 vCPUs (AMD EPYC).", "r²SCAN optical spectrum in VASP, 4 runs (101 atoms): 706 to 952 s each on 16 vCPUs (AMD EPYC)."]}